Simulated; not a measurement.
{"formula": "Ni9In2Sn", "space_group": "P4/mmm", "property": "plasma frequency and Fermi velocity", "method": {"name": "r²SCAN", "program": "The DFT code and BoltzTraP2 26.3.1", "known_error": "In our tests on 28 metals, its plasma frequencies missed the measured ones by 13% in the median and were mostly too high, most of all in the magnets Fe and FeSn, at 1.7 and 2.6 times the measured."}, "notes": ["BoltzTraP2 interpolated the bands from 819 irreducible k-points. The sums over the Fermi surface are at 300 K, without spin–orbit coupling. The plasma frequency is Drude's, unscreened. All electrons are taken to have one mean free path λ, which isn't calculated. Correlations that make electrons heavier are left out.", "These are the figures of the magnetic order that is given, and can change much with that order."], "caution": "The crystal's structure or ground state is in some doubt; see the notes after the results.", "values": {"plasma_frequency_eV": 3.45, "rms_fermi_velocity_1e5_m_per_s": 2.67, "resistivity_times_mean_free_path_1e-16_ohm_m2": 14.4, "lowest_plasma_frequency_eV": 3.26, "highest_plasma_frequency_eV": 3.54, "resistivity_times_mean_free_path_along_best_axis_1e-16_ohm_m2": 13.7, "resistivity_times_mean_free_path_along_worst_axis_1e-16_ohm_m2": 15.9, "spin_polarisation_of_current_percent": 16}, "structure": {"cell": {"a": 3.696, "c": 11.085}, "sites": [["Ni", "1a", 0, 0, 0], ["Ni", "2e", 0, 0.5, 0.5], ["Ni", "2g", 0, 0, 0.3324], ["Ni", "4i", 0, 0.5, 0.1655], ["In", "2h", 0.5, 0.5, 0.3333], ["Sn", "1c", 0.5, 0.5, 0]], "relaxed_in": "r²SCAN", "starting_structure": "a calculated one from the Alexandria database"}, "ground_state": {"method": "r²SCAN", "program": "dft", "energy_above_hull_meV_per_atom": 51, "magnetic_order": "ferromagnetic"}, "notes_on_the_results": {"notes": ["The plasma frequency is 3.54 eV in the ab plane and 3.26 along c, with a root mean square of 3.45.", "The resistivity times λ is 13.7 × 10⁻¹⁶ Ω m² in the ab plane and 15.9 along c, with a harmonic mean of 14.4.", "The mean plasma frequency is 2.63 eV for the majority spin and 2.23 eV for the minority spin, which add in squares. In these sums the two spins have 0.12 and 0.69 states per eV and atom, with root-mean-square velocities of 5.35 and 1.86 × 10⁵ m/s. With one relaxation time, the current's spin polarisation is 16%, in favour of the majority spin.", "The remaining notes are on the crystal's structure and ground state.", "DFT often gives a metal weak moments that the real one lacks, so this one's may not be real."]}, "run_times": {"this_property": ["r²SCAN single point with band energies, 9 runs (12 atoms, 588 k-points, spin-polarised): from 16 s (bands at 60 k-points) to 4.1 min (bands at 320 k-points) on 16 vCPUs, summing to 7.9 min.", "BoltzTraP2, band interpolation and Boltzmann transport, 4 runs (12 atoms, 24 bands): from 6 s (60 irreducible k-points) to 12 s (819 irreducible k-points) on 4 vCPUs (Intel Xeon), summing to 33 s.", "Together these used 2.2 vCPU-hours."]}}